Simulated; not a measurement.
{"property": "adsorption energy", "adsorbate": "SiMe3(NEt2)", "adsorbate_name": "(diethylamino)trimethylsilane", "adsorbate_formula": "C7H19NSi", "surface": "dried amorphous SiO₂, with strained, exposed Si and 1.4 free OH per nm²", "series": ["Adsorption of trimethylsilyl compounds, Me3SiX, on dried amorphous SiO₂, with strained, exposed Si and 1.4 free OH per nm², changing the group X", "Adsorption of SiMe3(NEt2) on amorphous SiO₂, changing how the surface is ended"], "definition": "The energy of the slab with one adsorbate, less those of the relaxed clean slab and the free adsorbate, so that a negative one means binding. It has no zero-point, thermal or spin–orbit term.", "method": "Plane-wave PAW DFT, with a dipole correction and Gaussian smearing of 0.01 eV, extrapolated to none. r²SCAN+rVV10 relaxed the slabs at a cutoff of 570 eV with the Γ point. rev-vdW-DF2, RPBE-D3, HSE06-D3 and ωB97M-V are self-consistent single points on those structures, at 510 eV (570 for ωB97M-V). D3 is the dftd3 library's, with zero damping for RPBE and Becke–Johnson damping for HSE06. The free adsorbate is in a box, at Γ, relaxed from a conformer that the learned potential OrbMol chose. The DFT code's cutoffs are the middle of a smooth edge, and its single points have its search for lower electronic states. The slab's runs have no spin, and that with the adsorbate was tested for a magnetic state.", "slab": "The slab was cut from a glass that the learned potential PET-MAD-S 1.6 quenched from the melt, and that r²SCAN+rVV10 relaxed to zero stress. Its lower part is held, and the cut bonds there are capped with H or OH. That potential chose which silanols to condense, and annealed the top, and r²SCAN+rVV10 then chose among several forms. Its cell has 58 O, 29 Si and 8 H, and one adsorbate on one side, which is 0.69 per nm².", "search": "The learned potential PET-MAD with D3 and another learned potential proposed poses from 240 starts and 48 further moves. DFT took a few steps in 10 trials, and went on to relax 4. The search was for the whole molecule, and didn't look for its reactions, whose products may lie much lower. Starts were put in contact, so a barrier may lie between the gas and a structure here.", "known_errors": "Against 14 measured energies of small molecules on hydroxylated silica, r²SCAN+rVV10 failed our check. It missed them by 0.51 eV on average (95% of their mean), mostly binding too strongly, and changes between like cases by 0.30 eV (326%). The other methods' errors in the energies were 83% in rev-vdW-DF2, 78% in RPBE-D3, 101% in HSE06-D3 and 93% in ωB97M-V. All but one of those cases set a powder against the best site of a small patch of glass, which has deep hollows and strained Si. They leave out additions across a Si–O bond, by a rule made after the first results. On quartz, the one crystal, r²SCAN+rVV10's error was 5%. None of those adsorbates had Si. In 76 adsorptions of molecules on silicon and, less often, its oxide and nitride, mostly weak ones, the mean differences from our values corrected to CCSD(T) were 8% (0.05 eV) for r²SCAN+rVV10, 10% for rev-vdW-DF2, 12% for ωB97M-V, 15% for RPBE-D3 and 17% for HSE06-D3. In 70 random cases, two searches that were at least as thorough as this one differed by over 0.05 eV in five (by up to 1.2 eV, or about 50%), and in a sixth only one of them found a minimum with the molecule whole. So a lower structure is missed in a few per cent or more. In 25 cases, 1.3 to 2 times the area moved the energy by 0.02 eV on average (1%), and 0.19 at most. In 27 cases on nine crystalline faces, a slab half as thick again moved it by 0.01 eV on average (1%) and 0.08 at most, but on rutile TiO₂(110) the thickness moved it by up to 0.3 eV (12%). ", "notes": ["This is one patch of 1.5 nm² of one glass, whose sites differ from each other and from other patches'. It has strained small rings, and hollows about 5 Å deep. Its two silanols are a vicinal pair, with no hydrogen bond. One top Si is strongly flattened, and may be unusually reactive.", "The energies here count from a higher, metastable form."], "in_r²SCAN+rVV10": {"geometry": {"about": "A bond here is a distance within 0.4 Å of the sum of two covalent radii, or 0.3 Å with H.", "binding": "Its N is bonded to 1 Si of the surface.", "bonds_to_the_surface": {"adsorbate N (which had bonds to 2 C and 1 Si) to surface Si (which had bonds to 4 O)": {"ang": [2.0], "bond_index_ICOBI": [0.53]}}, "height_of_its_lowest_C_over_the_outermost_O_ang": -0.16, "its_most_changed_bonds_free_and_adsorbed_ang": {"Si–N": [[1.728, 1.87]], "C–N": [[1.454, 1.522], [1.457, 1.524]], "Si–C": [[1.872, 1.855], [1.868, 1.86], [1.877, 1.87]]}, "angles_free_and_adsorbed_deg": {"at its bonded N": [[114.7, 119.6, 123.7], [106.2, 108.4, 110.1]]}, "largest_move_in_the_slab_but_for_H_ang": {"O": 0.31}, "shortest_distance_to_its_periodic_images_ang": 5.42}, "parts_of_the_energy_eV": {"straining_the_slab": 1.31, "straining_the_adsorbate": 0.56, "between_its_periodic_images_without_the_slab": 0.0, "joining_the_two_in_those_shapes": -3.55}, "rVV10's_term_within_the_whole_eV": -0.63, "bader_charges_e": {"net_on_the_adsorbate's_atoms": 0.09, "at_its_closest_bonds_before_and_after": {"adsorbate N (which had bonds to 2 C and 1 Si)": [-1.53, -1.56], "surface Si (which had bonds to 4 O)": [3.31, 3.3]}}, "dipole_of_the_free_adsorbate_debye": 0.35, "shift_of_the_vacuum_level_on_adsorption_eV": -1.21, "other_relaxed_structures": [{"binding": "Its N is bonded to 1 Si of the surface.", "closest_bonds": ["adsorbate N (which had bonds to 2 C and 1 Si) to surface Si (which had bonds to 4 O), 1.97 Å"], "energy_from_the_same_zero_eV": -1.62}, {"binding": "No atom of it is within bonding distance of the surface. It accepts 1 hydrogen bond.", "energy_from_the_same_zero_eV": -1.06}], "structure": {"about": "In Å, from the slab's nearest atom, with z along the outward normal.", "cell_ang": [[12.048, 0.0, 0.0], [-0.184, 12.041, 0.0], [0.0, 0.0, 31.0]], "adsorbate": ["Si 2.00 0.65 2.42", "C 2.91 -0.15 3.83", "H 3.46 -1.04 3.50", "H 2.31 -0.42 4.70", "H 3.66 0.57 4.16", "C 3.24 0.78 1.04", "H 3.60 -0.20 0.74", "H 2.87 1.29 0.16", "H 4.10 1.33 1.44", "C 1.33 2.31 2.93", "H 0.70 2.25 3.82", "H 0.75 2.78 2.14", "H 2.17 2.96 3.19", "C -0.08 -2.90 1.77", "C 0.97 -1.85 2.07", "N 0.54 -0.40 1.88", "C -0.66 -0.13 2.77", "C -0.52 -0.49 4.24", "H 0.36 -3.87 1.97", "H -0.96 -2.81 2.41", "H -0.40 -2.88 0.73", "H 1.29 -1.95 3.11", "H 1.85 -2.01 1.45", "H -0.89 0.93 2.68", "H -1.49 -0.68 2.34", "H -0.32 -1.55 4.41", "H 0.24 0.10 4.76", "H -1.48 -0.26 4.72"], "nearest_atoms_of_the_slab": ["Si 0.00 0.00 0.00", "H 2.45 3.94 1.33", "O -0.71 1.49 0.54", "O 0.93 1.02 -1.02", "O 0.97 -1.31 -0.56", "O -1.54 -0.79 -0.02", "O 2.79 4.83 1.34", "O 3.15 -0.60 -2.04", "O 2.87 -4.68 0.85", "O 0.57 -6.41 0.63", "O 5.64 -0.86 -1.21", "O 3.09 -2.96 -1.01", "O -1.82 -5.62 1.08", "Si -3.13 -0.40 -0.19", "O -1.76 3.81 0.74", "O 4.76 1.47 -2.23", "O 2.40 2.61 -2.56", "Si 2.12 -1.79 -1.60", "Si -2.03 2.29 0.13", "O -3.24 1.15 0.40", "Si 1.05 1.74 -2.44", "O 5.28 -2.94 0.40", "Si 4.68 -0.16 -2.32", "Si 2.16 -6.13 0.43", "Si 4.02 -3.92 -0.10", "O -1.17 -2.11 -2.40", "Si 4.00 2.84 -2.70", "O -4.38 -1.34 0.41"]}}, "orbital_levels_from_the_vacuum_eV": {"about": "A thin slab's edges differ from a thick crystal's, and may be those of either face. An empty level within 1.2 eV of the vacuum is left out.", "r²SCAN+rVV10": {"clean_slab_over_the_whole_zone": {"highest_filled": -8.0, "lowest_empty": -2.19}, "free_adsorbate": {"highest_filled": -4.85}, "with_the_adsorbate_on_the_mesh": {"highest_filled": -6.33, "shares_of_those_on_the_adsorbate": [0.02]}}, "HSE06": {"clean_slab_over_the_whole_zone": {"highest_filled": -8.93, "lowest_empty": -2.01}, "free_adsorbate": {"highest_filled": -5.54}, "with_the_adsorbate_on_the_mesh": {"highest_filled": -7.22, "shares_of_those_on_the_adsorbate": [0.03]}}}, "runs_below": "They are those on the slab with its adsorbate, and any that ran out of memory. The references' had like inputs, and are left out with their warnings. The first steps were stopped after six on purpose, which the DFT code can call a failure.", "run_times": ["relaxations with a learned potential, and not DFT (123 atoms): 44 s on one shared H100.", "search for poses with the learned potential PET-MAD-S 1.6.0 and D3 (123 atoms): 1,631 s on 16 vCPUs (AMD EPYC).", "r²SCAN+rVV10 first steps from several poses in the DFT code, 3 runs (123 atoms): 120 to 245 s each on 8 vCPUs (AMD EPYC).", "r²SCAN+rVV10 relaxation, 4 runs (123 atoms): 210 to 412 s each on 8 vCPUs (AMD EPYC, Intel Xeon).", "r²SCAN+rVV10 single point, 3 runs (123 atoms): 128 to 244 s each on 8 vCPUs (AMD EPYC, Intel Xeon).", "rev-vdW-DF2 and RPBE single points (123 atoms): 46 s on 8 vCPUs (AMD EPYC).", "HSE06 single point (123 atoms): 337 s on 8 vCPUs (AMD EPYC).", "run in the DFT code that needed more memory: 316 s on 8 vCPUs (AMD EPYC).", "ωB97M-V single point (123 atoms): 333 s on 16 vCPUs (AMD EPYC)."]}